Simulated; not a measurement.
{"material": "GaN with Sc on 41.7% of the cation sites, as a (0001) film at +2% biaxial strain", "wanted": "its permittivity, stiffness and piezoelectric constants", "series": ["GaN with n Sc on cation sites, in a cell of 48 formula units, as a film at +2% strain: the number n changes", "GaN with 20 Sc on cation sites, in a cell of 48 formula units, as a film: the strain changes"], "method": "Plane-wave PAW DFT in our DFT code, at 0 K, in a neutral periodic cell of 48 formula units, Ga28Sc20N48, with a smooth cutoff centred at 570 eV (510 in HSE06). Structures were searched with the learned potential PET-MAD, and relaxed on the forces of r²SCAN+rVV10. The cations are in one fixed quasi-random arrangement. The film is a bulk cell with no surfaces, whose plane is held at this strain from the same composition's stress-free wurtzite phase (positive is tensile). Its height is free. Values in r²SCAN, PBEsol and LDA are each relaxed again in that functional, on its own lattice. Gaps are between the last filled and the first empty level on four k-points that include Γ, after a search for lower electronic states, and HSE06's are on the r²SCAN+rVV10 structures. Optical permittivities and Born charges are by perturbation theory, on k-points that our DFT code refines. The ions' harmonic response, the stiffness and the Berry phases are by finite differences on a shifted 2×2×2 k-mesh.", "definitions": "Permittivities are relative and at fixed strain, stiffnesses are at fixed field, and piezoelectric constants are the proper ones. All are those of one domain, with no part from moving walls, hopping defects or a change of phase. Axis 3 is c, from a cation to the anion that it bonds along c, and the tensors are averaged about it. d33f = e33/C33 and e31f = e31 − e33·C13/C33 are a clamped film's, kt² = e33²/(e33² + ε₀·ε33·C33), and the sound speed is the longitudinal one at open circuit. Stiffnesses are the slopes of the stress in the strained state, and C13 is that of σ3. The effective polar frequency is that at which one vibration with all the Born charges' strength would give the ions' part of the permittivity. The shifts are means along axis 3, for a field or a strain along it, and linearity is tested only there. Coordinations are Hoppe's effective ones.", "known_errors": ["Mean errors of r²SCAN+rVV10 against measurements at room temperature, with marks that were set beforehand: undoped wurtzites' stiffness, 5% on 15 values (mark 10%); undoped wurtzites' piezoelectric constants, 17% on 6 values (mark 20%); undoped wurtzites' static permittivity, 8% on 5 values (mark 15%); d33 in wurtzite alloys other than AlScN, 57% on 4 values (mark 30%), which misses; their gain in d33, 37% on 6 changes with doping (mark 50%); wurtzites' optical permittivity, 12% on 11 values (mark 10%) and 37% on 5 changes with doping (mark 50%), which misses.", "For GaN alone, the sizes were off by these amounts: static permittivity +0 to +1% (2 values); stiffness −2 to +5% (5 values); optical permittivity +1% (1 value).", "Most alloys' measured values are films' or resonators', and laboratories differ by up to about half, so that error may not all be the method's. Strained films, GaN's piezoelectric constants and hosts other than AlN, GaN and ZnO weren't checked against measurements.", "Against denser k-meshes, in three alloys, the semilocal permittivities, stiffnesses and e33 moved by 0.2% at most, and the shears' e by under 2%.", "In 8 polar cells VASP, along our DFT code's patterns of shifts, differed on average by 12.6% in the ions' part of ε33, 1.2% in e33 and 0.3% in C33.", "In 12 nitride alloys, the standard deviation between two or three quasi-random arrangements was 0 to 8% in e33, 1 to 12% in d33f and 0 to 5% in ε33."], "phases": {"wurtzite": {"static_permittivity_33": {"r²SCAN+rVV10": 15.99, "r²SCAN": 15.81, "PBEsol": 16.95, "LDA": 16.78}, "static_permittivity_11": {"r²SCAN+rVV10": 11.32, "r²SCAN": 11.42, "PBEsol": 11.96, "LDA": 11.64}, "optical_permittivity_33": {"r²SCAN+rVV10": 6.12, "r²SCAN": 6.09, "PBEsol": 6.71, "LDA": 6.62}, "optical_permittivity_11": {"r²SCAN+rVV10": 5.93, "r²SCAN": 5.91, "PBEsol": 6.43, "LDA": 6.37}, "e33_C_per_m2": {"r²SCAN+rVV10": 2.9, "r²SCAN": 2.72, "PBEsol": 2.91, "LDA": 3.12}, "e31_C_per_m2": {"r²SCAN+rVV10": -0.52, "r²SCAN": -0.46, "PBEsol": -0.51, "LDA": -0.58}, "e15_C_per_m2": {"r²SCAN+rVV10": -0.13, "r²SCAN": -0.11, "PBEsol": -0.14, "LDA": -0.16}, "d33f_pm_per_V": {"r²SCAN+rVV10": 18.94, "r²SCAN": 17.35, "PBEsol": 20.38, "LDA": 21.36}, "e31f_C_per_m2": {"r²SCAN+rVV10": -2.85, "r²SCAN": -2.53, "PBEsol": -2.92, "LDA": -3.32}, "thickness_coupling_kt2_percent": {"r²SCAN+rVV10": 27.9, "r²SCAN": 25.2, "PBEsol": 28.3, "LDA": 31.0}, "C33_GPa": {"r²SCAN+rVV10": 153, "r²SCAN": 157, "PBEsol": 143, "LDA": 146}, "C11_GPa": {"r²SCAN+rVV10": 262, "r²SCAN": 258, "PBEsol": 250, "LDA": 267}, "C12_GPa": {"r²SCAN+rVV10": 134, "r²SCAN": 128, "PBEsol": 129, "LDA": 142}, "C13_GPa": {"r²SCAN+rVV10": 123, "r²SCAN": 119, "PBEsol": 118, "LDA": 128}, "C44_GPa": {"r²SCAN+rVV10": 89, "r²SCAN": 88, "PBEsol": 83, "LDA": 87}, "sound_speed_along_c_km_per_s": {"r²SCAN+rVV10": 6.62, "r²SCAN": 6.61, "PBEsol": 6.41, "LDA": 6.51}, "gap_eV": {"r²SCAN+rVV10": 2.69, "r²SCAN": 2.71, "PBEsol": 2.26, "LDA": 2.42, "HSE06": 3.47}, "lattice_constants_A": {"r²SCAN+rVV10": [3.4, 5.036], "r²SCAN": [3.404, 5.065], "PBEsol": [3.398, 5.031], "LDA": [3.369, 4.967]}, "what_explains_them_in_r²SCAN+rVV10": {"c_over_a": 1.481, "mean_u": 0.4028, "least_and_most_buckling_of_a_column_A": [0.36, 0.58], "volume_per_cation_site_A3": 25.2, "density_g_per_cm3": 4.837, "by_element": {"Ga": {"coordination": 4.0, "bond_A": 1.977, "bader_charge_e": 1.63, "born_charge_11_33_e": [2.77, 2.87], "shift_against_N_pm_per_MV_per_cm": 0.35, "shift_against_N_pm_per_percent_of_strain": 1.2}, "Sc": {"coordination": 4.0, "bond_A": 2.095, "bader_charge_e": 1.9, "born_charge_11_33_e": [3.03, 3.39], "shift_against_N_pm_per_MV_per_cm": 0.56, "shift_against_N_pm_per_percent_of_strain": 2.63}, "N": {"coordination": 3.9, "bond_A": 2.018, "bader_charge_e": -1.74, "born_charge_11_33_e": [-2.88, -3.08]}}, "mean_stress_in_the_plane_GPa": 4.5, "effective_polar_frequency_11_33_per_cm": [519, 412], "ions'_part_of_the_permittivity_33": {"linear": 9.88, "between fields of ±1 MV/cm": 9.88}, "with_the_ions_clamped": {"e33_C_per_m2": -0.71, "C33_GPa": 317}, "ions'_part_of_e33_C_per_m2": {"linear": 3.61, "between strains of ±0.5%": 3.61}}}}, "changes": {"from": "GaN with Sc on 41.7% of the cation sites, as a (0001) film at 0% biaxial strain", "the wurtzite phase's static permittivity along c": {"r²SCAN+rVV10": 2.21, "r²SCAN": 2.03, "PBEsol": 2.39, "LDA": 2.52, "methods_agree_on_the_sign": "yes"}, "the wurtzite phase's e33, in C/m²": {"r²SCAN+rVV10": 0.91, "r²SCAN": 0.86, "PBEsol": 0.95, "LDA": 1.01, "methods_agree_on_the_sign": "yes"}, "the wurtzite phase's d33 with its plane clamped, in pm/V": {"r²SCAN+rVV10": 9.01, "r²SCAN": 8.27, "PBEsol": 10.11, "LDA": 10.55, "methods_agree_on_the_sign": "yes"}, "the wurtzite phase's thickness coupling kt², in %": {"r²SCAN+rVV10": 14.0, "r²SCAN": 13.1, "PBEsol": 14.8, "LDA": 15.7, "methods_agree_on_the_sign": "yes"}, "the wurtzite phase's C33, in GPa": {"r²SCAN+rVV10": -48, "r²SCAN": -48, "PBEsol": -48, "LDA": -50, "methods_agree_on_the_sign": "yes"}}, "r²SCAN+rVV10_structure_of_the_wurtzite_phase": {"cell_A": [[10.199, 0.0, 0.0], [0.0, 11.776, 0.0], [0.0, 0.0, 10.072]], "fractional_positions": {"Ga": "0.9986 0.0036 0.0016; 0.1678 0.2425 0.0013; 0.9937 0.0044 0.5051; 0.1532 0.2540 0.5057; 0.9952 0.1690 0.7567; 0.1608 0.4126 0.7566; 0.9946 0.6684 0.2563; 0.1580 0.9191 0.2559; 0.9924 0.4958 0.5093; 0.9976 0.6688 0.7488; 0.1617 0.9211 0.7512; 0.3347 0.1717 0.2617; 0.5013 0.4101 0.2624; 0.5111 0.2474 0.5091; 0.5007 0.7506 0.0055; 0.5096 0.9212 0.2553; 0.5021 0.9124 0.7510; 0.8340 0.2504 0.0023; 0.6744 0.0017 0.5089; 0.8336 0.2497 0.5080; 0.6750 0.1652 0.7566; 0.8319 0.4158 0.7557; 0.6612 0.4955 0.0022; 0.8359 0.9120 0.2559; 0.6797 0.5008 0.5048; 0.8318 0.7474 0.5063; 0.6716 0.6679 0.7586; 0.8401 0.9194 0.7499", "Sc": "0.0014 0.1608 0.2461; 0.1612 0.4130 0.2406; 0.9964 0.4986 0.9857; 0.1610 0.7575 0.9992; 0.1549 0.7538 0.4936; 0.3318 0.0007 0.0036; 0.4985 0.2522 0.9907; 0.3340 0.0016 0.4830; 0.3287 0.1642 0.7333; 0.5082 0.4184 0.7328; 0.3385 0.4974 0.9971; 0.3332 0.6702 0.2469; 0.3271 0.4943 0.4919; 0.5122 0.7522 0.4943; 0.3331 0.6710 0.7451; 0.6720 0.9960 0.9891; 0.6667 0.1635 0.2474; 0.8312 0.4177 0.2471; 0.8365 0.7532 0.9911; 0.6707 0.6648 0.2384", "N": "0.9965 0.9900 0.1947; 0.1758 0.2398 0.1957; 0.9942 0.1668 0.4529; 0.1482 0.4126 0.4480; 0.9991 0.0059 0.6979; 0.1498 0.2545 0.6986; 0.9984 0.1683 0.9529; 0.1674 0.4040 0.9553; 0.9969 0.5121 0.1911; 0.1572 0.7558 0.2127; 0.9863 0.6575 0.4527; 0.1509 0.9267 0.4475; 0.9979 0.4999 0.7087; 0.1559 0.7570 0.7042; 0.0014 0.6672 0.9400; 0.1575 0.9280 0.9453; 0.3351 0.0024 0.2200; 0.4919 0.2511 0.2024; 0.3322 0.1822 0.4633; 0.5149 0.4122 0.4641; 0.3340 0.9873 0.6957; 0.5133 0.2417 0.7056; 0.3261 0.1670 0.9394; 0.5073 0.4204 0.9373; 0.3411 0.4941 0.2143; 0.5019 0.7618 0.2048; 0.3330 0.6697 0.4584; 0.5170 0.9254 0.4486; 0.3210 0.4956 0.7035; 0.5147 0.7504 0.7004; 0.3373 0.6719 0.9601; 0.4989 0.9072 0.9450; 0.6738 0.9909 0.1962; 0.8353 0.2496 0.1947; 0.6723 0.1649 0.4559; 0.8344 0.4117 0.4555; 0.6711 0.9996 0.7063; 0.8333 0.2510 0.7030; 0.6756 0.1692 0.9529; 0.8210 0.4114 0.9506; 0.6531 0.4912 0.1959; 0.8426 0.7543 0.1970; 0.6798 0.6596 0.4449; 0.8343 0.9150 0.4526; 0.6835 0.5094 0.6983; 0.8337 0.7530 0.7039; 0.6600 0.6609 0.9577; 0.8472 0.9225 0.9404"}}, "run_times": ["one phase's search with PET-MAD, and its r²SCAN+rVV10 relaxations in our DFT code, 2 runs (96 atoms): 163 to 249 s each on 4 vCPUs (AMD EPYC).", "one phase's r²SCAN+rVV10 relaxations in our DFT code as a clamped film, with starts and steps from PET-MAD (96 atoms): 140 s on 8 vCPUs (AMD EPYC).", "r²SCAN+rVV10 relaxations and responses to fields and strains, for 1 phase, in our DFT code (96 atoms): 111 s on one H200.", "the phases relaxed again in r²SCAN, in our DFT code, with steps from PET-MAD (96 atoms): 137 s on 8 vCPUs (AMD EPYC).", "r²SCAN relaxations and responses to fields and strains, for 1 phase, in our DFT code (96 atoms): 87 s on one H200.", "the phases relaxed again in PBEsol, in our DFT code, with steps from PET-MAD (96 atoms): 80 s on 8 vCPUs (AMD EPYC).", "PBEsol relaxations and responses to fields and strains, for 1 phase, in our DFT code (96 atoms): 70 s on one H200.", "the phases relaxed again in LDA, in our DFT code, with steps from PET-MAD (96 atoms): 90 s on 8 vCPUs (AMD EPYC).", "LDA relaxations and responses to fields and strains, for 1 phase, in our DFT code (96 atoms): 55 s on one H200.", "HSE06 single points in our DFT code, with a search for lower electronic states (96 atoms): 12 s on one H200."]}